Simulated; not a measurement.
{"formula": "Sc3Se4", "space_group": "Cmmm", "property": "plasma frequency and Fermi velocity", "method": {"name": "r²SCAN", "program": "The DFT code and BoltzTraP2 26.3.1", "known_error": "In our tests on 28 metals, its plasma frequencies missed the measured ones by 13% in the median and were mostly too high, most of all in the magnets Fe and FeSn, at 1.7 and 2.6 times the measured."}, "notes": ["BoltzTraP2 interpolated the bands from 553 irreducible k-points. The sums over the Fermi surface are at 300 K, without spin–orbit coupling. The plasma frequency is Drude's, unscreened. All electrons are taken to have one mean free path λ, which isn't calculated. Correlations that make electrons heavier are left out."], "structure": {"cell": {"a": 7.744, "b": 10.703, "c": 3.845}, "sites": [["Sc", "2a", 0, 0, 0], ["Sc", "4f", 0.25, 0.25, 0.5], ["Se", "4h", 0.2457, 0, 0.5], ["Se", "4i", 0, 0.255, 0]], "relaxed_in": "r²SCAN", "starting_structure": "a calculated one, made by putting other elements into a structure from the Materials Project or the Crystallography Open Database and relaxing it with the learned potential PET-OMat"}, "values": {"plasma_frequency_eV": 3.44, "rms_fermi_velocity_1e5_m_per_s": 5.98, "resistivity_times_mean_free_path_1e-16_ohm_m2": 25.1, "lowest_plasma_frequency_eV": 3.12, "highest_plasma_frequency_eV": 3.63, "resistivity_times_mean_free_path_along_best_axis_1e-16_ohm_m2": 23.1, "resistivity_times_mean_free_path_along_worst_axis_1e-16_ohm_m2": 28.8}, "ground_state": {"method": "r²SCAN", "program": "dft", "energy_above_hull_meV_per_atom": 0, "magnetic_order": "none"}, "notes_on_the_results": {"notes": ["The plasma frequency is 3.63 eV along c, 3.56 along a and 3.12 along b, with a root mean square of 3.44.", "The resistivity times λ is 23.1 × 10⁻¹⁶ Ω m² along c, 24.2 along a and 28.8 along b, with a harmonic mean of 25.1."]}, "run_times": {"this_property": ["r²SCAN single point with band energies (7 atoms, 250 k-points, bands at 88 k-points): 13 s on 4 vCPUs (AMD EPYC).", "r²SCAN single point with band energies, 4 runs (7 atoms, 250 k-points): from 6 s (bands at 230 k-points) to 12 s (bands at 553 k-points) on 16 vCPUs (AMD EPYC), summing to 36 s.", "BoltzTraP2, band interpolation and Boltzmann transport, 3 runs (7 atoms, 2 bands): from 2 s (88 irreducible k-points) to 3 s (553 irreducible k-points) on 4 vCPUs (Intel Xeon), summing to 8 s.", "Together these used 11 vCPU-minutes."]}}